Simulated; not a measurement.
{"formula": "CuScO2", "space_group": "R-3m", "property": "surface energy and band edges", "of": {"face": "(1 1 -2 0)", "termination": "CuScO2, with CuScO2 at 1.61 Å beneath it as cut"}, "method": {"name": "r²SCAN on a slab, with HSE06 for the band edges that are marked so", "program": "dft", "known_error": "In our tests on ten faces, ionisation energies were on average 0.4 eV off in HSE06 and 0.8 in r²SCAN, and up to 1.1 and 1.7 too low (MgO), and seven faces' affinities 0.3 and 0.4 eV off on average, and up to 0.9 and 1.2; the surface energy is untested."}, "notes": ["The cut breaks 12.6 Sc–O (2.12 Å) bonds per nm², for the two new faces together.", "The slab is bare and stoichiometric. A learned potential (PET-OMat) chose its cut and starting positions, from which r²SCAN relaxed it, with its middle held. A reconstruction may have been missed.", "The remaining notes are on the crystal's structure and ground state.", "r²SCAN binds monovalent Cu in oxides too weakly against divalent Cu and the metal, by about 0.1 eV for each Cu atom in our test against measurement. So it makes Cu₂O unstable against CuO and Cu, though the real one is stable.", "r²SCAN puts Cu's and Ag's filled d levels too high, so such a compound's gap is typically 0.8 to 1.5 eV too narrow, and can close."], "values": {"surface_energy_J_per_m2": 1.21, "ionisation_energy_eV": 4.19, "electron_affinity_eV": 1.73, "ionisation_energy_hse06_eV": 4.81, "electron_affinity_hse06_eV": 1.21, "gap_at_face_eV": 2.47, "tensile_surface_stress_averaged_over_directions_N_per_m": 0.1, "outer_atoms_move_out_from_slab_middle_A": {"Cu": -0.17, "Sc": -0.19, "O": -0.06}}, "structure": {"cell": {"a": 3.216, "c": 17.031}, "sites": [["Cu", "3a", 0, 0, 0], ["Sc", "3b", 0, 0, 0.5], ["O", "6c", 0, 0, 0.107]], "relaxed_in": "r²SCAN", "starting_structure": "a measured one from the Crystallography Open Database", "slab": {"atoms": 44, "thickness_A": 17.7, "surface_cell": {"a": 5.57, "b": 5.97, "gamma": 71.9}}}, "ground_state": {"method": "r²SCAN", "program": "dft", "energy_above_hull_meV_per_atom": 12, "magnetic_order": "none"}, "run_times": {"this_property": ["The learned potential PET-OMat, first guess at the structure, which DFT may not use (4 atoms): 9 s on 4 vCPUs (AMD EPYC).", "The learned potential PET-OMat, screening and relaxations of candidate slabs, 3 runs (at most 128 atoms): from 27 s (1 face) to 2.0 min (12 faces) on 16 vCPUs (Intel Xeon), summing to 3.3 min.", "r²SCAN relaxation in a fixed cell, 8 runs (cell with vacuum): from 22 s (28 atoms, 9 k-points, 4 steps) to 5.8 min (56 atoms, 10 k-points, 6 steps) on 16 vCPUs, summing to 22 min.", "r²SCAN single point, 9 runs: from 7 s (4 atoms, 240 k-points) to 2.3 min (56 atoms, 4 k-points, cell with vacuum) on 4 vCPUs, summing to 6.9 min.", "r²SCAN single point, 7 runs (cell with vacuum): from 17 s (56 atoms, 4 k-points) to 2.6 min (80 atoms, 12 k-points) on 16 vCPUs, summing to 8.4 min.", "r²SCAN single point with band energies, 4 runs (cell with vacuum): from 61 s (32 atoms, 28 k-points, bands at 37 k-points) to 4.1 min (80 atoms, 12 k-points, bands at 20 k-points) on 16 vCPUs, summing to 11 min.", "r²SCAN single point with band energies (4 atoms, 196 k-points, bands at 1 k-point): 3 s on 4 vCPUs (Intel Xeon).", "HSE06 single point with band energies, 2 runs (4 atoms, 196 k-points): 11 s (bands at 1 k-point) and 16 s (bands at 3 k-points) on 16 vCPUs.", "HSE06 single point, 4 runs (cell with vacuum): from 2.0 min (24 atoms, 12 k-points) to 12 min (56 atoms, 4 k-points) on 16 vCPUs, summing to 28 min.", "Together these used 20 vCPU-hours.", "These runs were for 4 cuts of its faces together."]}}